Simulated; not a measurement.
{"formula": "SrGa2S4", "space_group": "Fddd", "property": "relaxed structure and ground state", "method": {"name": "r²SCAN-L", "program": "VASP 6.6.1", "in_general": "The crystal is relaxed with density functional theory in VASP, a plane-wave PAW code, using r²SCAN-L, a meta-GGA functional that takes the density's Laplacian in place of the orbitals' kinetic energy, with spin. DFT starts from a learned potential's guess (PET-MAD or PET-OMat) where that lies near the starting structure, and from the starting structure too where the guess goes far. A few collinear magnetic orders are tried wherever a moment survives, and the relaxation keeps the starting symmetry unless such an order lowers it. All this is at 0 K, for perfectly ordered crystals, without zero-point energy, spin–orbit coupling, a Hubbard U or long-range dispersion forces. VASP gives the energies, forces and stresses, and our own optimiser moves the atoms and the cell, with the stress corrected for the finite cutoff. With moments it converges badly in VASP at these settings. In our tests on 16 small magnets a tenth of its runs failed, and only four crystals had a result after four or more hours on 16 CPUs. Four elements that it doesn't take here converged in it to energies that seem too low by over 0.1 eV per atom, and a compound could do the same.", "caveats": ["In our tests this functional took one or more elements, which it isn't run on, to energies that seem too low by over 0.1 eV per atom. A compound could do the same."]}, "structure": {"origin_choice": 2, "cell": {"a": 12.272, "b": 20.57, "c": 20.969}, "sites": [["Sr", "8a", 0.125, 0.125, 0.125], ["Sr", "8b", 0.125, 0.125, 0.625], ["Sr", "16g", 0.125, 0.125, 0.3732], ["Ga", "32h", 0.0863, 0.3037, 0.2497], ["Ga", "32h", 0.1236, 0.2627, 0.7506], ["S", "32h", 0.0012, 0, 0.9178], ["S", "32h", 0.0013, 0.2503, 0.6681], ["S", "32h", 0.0055, 0.345, 0.4989], ["S", "32h", 0.0153, 0.0779, 0.7511]], "relaxed_in": "r²SCAN-L", "starting_structure": "a calculated one from the Materials Project", "before_relaxation": {"space_group": "Fddd", "origin_choice": 2, "cell": {"a": 12.242, "b": 20.575, "c": 20.993}, "sites": [["Sr", "8a", 0.125, 0.125, 0.125], ["Sr", "8b", 0.125, 0.125, 0.625], ["Sr", "16g", 0.125, 0.125, 0.3733], ["Ga", "32h", 0.0857, 0.3034, 0.2499], ["Ga", "32h", 0.1235, 0.2628, 0.7504], ["S", "32h", 0.001, 0, 0.9179], ["S", "32h", 0.0011, 0.2503, 0.6683], ["S", "32h", 0.0061, 0.3452, 0.499], ["S", "32h", 0.0149, 0.0772, 0.751]]}}, "values": {"volume_Å3_per_atom": 23.63, "density_g_per_cm3": 3.57, "formation_energy_eV_per_atom": -1.326, "band_gap_eV": 3.08, "least_direct_gap_eV": 3.1, "magnetic_order": "none"}, "notes_on_the_results": {"notes": ["Relaxed SrGa₂S₄: space group Fddd, 56 atoms in the primitive cell, 23.63 Å³ per atom, 3.57 g/cm³", "Neighbours: Sr1, Sr2 and Sr3 have 8 S at 3.11 to 3.14 Å. Ga1 and Ga2 have 4 S at 2.25 to 2.31 Å [GaS₄, with angles of 96 to 124°]. S1 and S2 have 2 Ga at 2.30 to 2.31 Å (83 to 84° apart) and 2 Sr at 3.11 to 3.14 Å. S3 and S4 have 2 Ga at 2.25 to 2.31 Å (113° apart) and 2 Sr at 3.11 to 3.12 Å. The shortest Ga–Ga distance is 3.06 Å and Sr–Ga 3.87 Å.", "Formation energy: −1.326 eV per atom, from fcc Sr (space group Fm-3m), α-Ga (space group Cmce) and orthorhombic S₈ (space group Fddd).", "Magnetism: no moments survive from a start with parallel spins.", "Band gap (r²SCAN-L): 3.08 eV, indirect, from a point near k = (0, 0.78, 0) to Γ. At their nearest, the two edges' k-points lie 0.24 Å⁻¹ apart. The least direct gap is 3.10 eV, at a point near k = (0, 0.44, 0). Here k is in the reciprocal axes of the conventional cell."]}, "run_times": {"this_calculation": ["The learned potential PET-MAD, first guess at the structure, which DFT may not use (56 atoms): 9 s on 4 vCPUs (AMD EPYC).", "VASP, r²SCAN-L single point, 2 runs (56 atoms): 29 min (4 k-points, spin-polarised, light settings) and 39 min (16 k-points) on 16 vCPUs (AMD EPYC).", "The learned potential PET-OMat, finite-difference Hessian to precondition DFT's relaxation (56 atoms): 11 s on 4 vCPUs (AMD EPYC).", "VASP, r²SCAN-L relaxation (56 atoms, 4 k-points, 3 steps): 34 min on 32 vCPUs (AMD EPYC).", "VASP, r²SCAN-L single point with band energies (56 atoms, 2×2×2 k-mesh, bands at 71 k-points): 61 min on 32 vCPUs (AMD EPYC).", "Together these used 69 vCPU-hours."]}}